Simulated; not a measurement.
{"material": "amorphous Ge₂₅Si₈Se₅₃Te₁₄", "nominal_atomic_percent": {"Ge": 25.0, "Se": 53.0, "Si": 8.0, "Te": 14.0}, "how_its_cells_were_made": "A learned potential (a NEP) cooled 6 melts of about 100 atoms (starting temperature 1200 K) at 0.7 K/ps, under 0.3 GPa, and another, PET-MAD, annealed them. VASP, in r²SCAN+rVV10 without spin, then relaxed each glass's atoms and volume at 0 K. The melts were cooled under a load, which was chosen to bring six trial glasses near their measured densities. So fast a quench leaves more disorder than a real glass has, and the composition may really crystallise or unmix.", "cell": "Number 1 of 6. One cell's values scatter about the glass's.", "atoms_in_the_cell": {"Ge": 25, "Se": 53, "Si": 8, "Te": 14}, "structure": {"method": "A learned potential's quench, last relaxed in r²SCAN+rVV10 by our DFT code.", "cubic_cell_side_angstrom": 14.524, "positions_angstrom": {"Ge": [[11.05, 4.19, 3.03], [4.29, 10.96, 12.57], [0.83, 1.75, 6.89], [0.45, 2.22, 10.52], [8.5, 9.22, 5.37], [12.81, 10.95, 9.4], [6.13, 1.8, 0.42], [2.97, 2.38, 5.82], [14.03, 9.83, 4.39], [1.51, 12.19, 7.32], [11.57, 5.77, 12.19], [6.82, 7.06, 7.82], [6.63, 13.57, 8.89], [3.91, 11.16, 9.51], [9.18, 12.45, 6.68], [12.65, 6.85, 5.01], [9.08, 6.77, 5.16], [3.11, 5.51, 7.57], [4.56, 4.9, 0.34], [3.79, 0.83, 3.18], [1.1, 13.08, 3.76], [11.3, 1.37, 1.79], [12.73, 13.92, 8.0], [13.49, 11.18, 0.42], [7.4, 10.81, 3.85]], "Se": [[6.01, 0.43, 2.36], [5.21, 10.33, 3.03], [10.63, 14.27, 6.65], [7.4, 12.86, 5.09], [8.71, 12.58, 12.77], [5.62, 10.09, 10.8], [9.42, 0.79, 10.45], [3.93, 6.79, 1.59], [9.56, 3.64, 8.32], [2.92, 3.05, 3.52], [6.97, 1.01, 7.58], [7.18, 5.6, 6.0], [8.44, 7.05, 9.6], [4.38, 3.54, 7.33], [11.65, 0.42, 12.99], [0.7, 1.47, 12.78], [8.08, 1.67, 13.6], [10.74, 2.04, 4.01], [2.94, 9.25, 13.52], [10.93, 6.25, 6.54], [2.38, 9.99, 8.19], [11.14, 8.05, 12.72], [9.94, 13.98, 1.59], [13.53, 11.53, 7.18], [2.81, 3.3, 0.25], [11.96, 8.54, 3.59], [5.9, 14.2, 11.09], [6.48, 3.97, 1.29], [4.9, 5.99, 12.77], [8.4, 11.07, 1.69], [6.81, 9.29, 7.04], [0.3, 12.67, 13.67], [6.63, 8.74, 14.24], [1.16, 5.48, 8.97], [10.39, 10.56, 5.92], [5.24, 12.25, 14.32], [9.57, 4.51, 12.13], [1.58, 0.79, 8.97], [12.21, 12.98, 10.28], [4.76, 12.6, 7.85], [10.72, 3.46, 0.75], [3.91, 0.22, 5.47], [2.16, 11.4, 5.01], [12.5, 6.16, 10.06], [2.38, 13.9, 1.92], [14.15, 9.54, 10.78], [8.41, 12.03, 8.92], [11.34, 11.12, 13.97], [2.8, 12.3, 11.31], [13.67, 1.0, 1.51], [6.71, 3.61, 10.32], [9.32, 5.83, 2.98], [11.0, 9.43, 9.13]], "Si": [[6.27, 10.59, 1.02], [8.63, 4.84, 10.06], [7.94, 0.05, 12.01], [4.56, 7.79, 14.15], [8.07, 2.15, 9.2], [10.5, 13.24, 14.02], [13.72, 0.14, 13.9], [12.21, 8.34, 10.71]], "Te": [[1.33, 9.0, 2.54], [4.58, 6.97, 9.08], [12.56, 2.57, 9.74], [13.53, 4.77, 3.71], [13.22, 3.28, 7.11], [0.71, 6.56, 13.0], [13.26, 12.07, 2.88], [14.02, 8.52, 0.56], [4.13, 1.7, 13.31], [2.17, 6.52, 5.32], [14.17, 0.2, 5.17], [0.03, 7.66, 6.63], [13.3, 4.88, 13.94], [2.02, 4.34, 11.07]]}}, "density": {"method": "The volume that VASP's r²SCAN+rVV10 gave after the learned potential's quench.", "known_error": "It was about 4% under the measured density in 32 chalcogenide glasses and films.", "g_per_cm3": 4.34}, "thermal_conductivity": {"method": "Calculated by the harmonic theory of Allen and Feldman, in r²SCAN+rVV10 without spin, by our plane-wave PAW DFT code. That relaxed the cell's atoms again at its volume, to 0.003 eV/Å, and found its force constants by perturbation theory, at 300 eV and Γ. They were interpolated to 4×4×4 wavevectors, with the long-ranged forces of the Born charges. A mode's diffusivity sums its couplings to the others by the heat flux, and we gave that sum's delta function a Gaussian's standard deviation of 0.4 meV, which is four spacings of the lower half of the modes. The modes have Bose–Einstein statistics, and the structure is frozen at every temperature. Anharmonicity, the long free paths of sound waves, any electrons' heat and a film's interfaces are left out.", "known_error": "It usually reads low, and it failed its check on changes. For about 35 chalcogenide glasses and films at room temperature, it gave a median of about 0.75 of the measured value, and 0.6 to 1.15 for eight in ten. Most bulk selenides read about 0.7, as did Ge₂Sb₂Te₅, the best-measured film, while one laboratory's films and two Te-rich glasses mostly read high. It followed the changes among bulk Ge–Ga–Se glasses, but among like tellurides it did worse than assuming none. Other temperatures are unchecked, and many such glasses soften or crystallise below 600 K.", "at_300_k_w_per_m_k": 0.146, "along_x_y_and_z_at_300_k_w_per_m_k": [0.122, 0.164, 0.153], "by_temperature_w_per_m_k": {"100 K": 0.132, "150 K": 0.14, "200 K": 0.144, "250 K": 0.145, "300 K": 0.146, "400 K": 0.148, "500 K": 0.148, "600 K": 0.148}}, "dielectric_response": {"method": "Perturbation theory in r²SCAN+rVV10 by our DFT code, on one shifted k-point, with the ions' part from the harmonic modes at Γ. One soft mode can dominate that part in a cell.", "known_error": "These weren't checked against measurements, and defect levels in a quenched cell's gap can inflate them. In 99 chalcogenide cells the electronic constant was a median 6% above that of a method in VASP, and the static one 9%. In this cell, the program warned that the k-points may be too few for this response.", "electronic_dielectric_constant": 7.99, "static_dielectric_constant": 14.1, "mean_born_charges_e": {"Ge": 2.3, "Se": -1.36, "Si": 2.5, "Te": -0.4}}, "run_times": ["r²SCAN+rVV10 relaxation, perturbation theory with a field and Allen–Feldman sums in our DFT code (100 atoms): 1,015 s on 16 vCPUs (AMD EPYC)."]}